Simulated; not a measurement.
{"formula": "RhSb2", "space_group": "Pnnm", "property": "optical response and colour of a metal", "method": {"name": "r²SCAN", "program": "dft", "known_error": "In our tests on 21 metals, its reflectance near 633 nm missed the measured one by 4 percentage points in the median, but by 19 to 28 in copper, TiN and AuAl₂, and in an earlier test by 38 in VN."}, "notes": ["The spectrum is that of independent particles, without local fields or spin–orbit coupling. The free electrons' damping isn't calculated, but taken as 0.1 eV. The transitions between bands are smeared by 0.1 eV, and their lifetimes, which would smooth peaks and dips, are left out.", "A reflectance is a flat surface's at normal incidence, and the colour is that of its mirror reflection in daylight. They and ε are means over polarisations. The film is free-standing and has that mean ε, and the sunlight is AM1.5G. The sphere is far smaller than the wavelength, and a value for a range is a mean over photon energy.", "The lowest plasmon is taken as the first energy at which ε₁ rises through zero with an ε₂ under 2, or under 5 if that zero is sharp. The strongest peak of energy loss can lie far higher. Over 8 eV ε₁ often grazes zero, so the plasmon can be many eV wide, and another zero could have counted. Its energy hasn't been tested against measurement.", "The remaining notes are on the crystal's structure and ground state.", "A measured crystal that otherwise matches it is reported with a distortion to a lower symmetry, which the calculated one lacks."], "structure": {"cell": {"a": 5.727, "b": 6.615, "c": 3.524}, "sites": [["Rh", "2a", 0, 0, 0], ["Sb", "4g", 0.1937, 0.3621, 0]], "relaxed_in": "r²SCAN", "starting_structure": "a calculated one from the Alexandria database"}, "values": {"unscreened_plasma_energy_of_free_electrons_eV": 3.36, "least_unscreened_plasma_energy_over_polarisations_eV": 2.43, "polarisation_of_plasmon_and_onset": "along c", "lowest_plasmon_eV": 17.96, "interband_onset_eV": null, "reflectance_percent": {"450 nm": 54, "550 nm": 47, "633 nm": 44, "650 nm": 44}, "permittivity_at_633_nm": {"ε1": 16, "ε2": 14}, "interband_ε2": {"0.5 eV": 3.9, "0.75 eV": 4.3, "1 eV": 9.1, "1.25 eV": 13, "1.5 eV": 15, "2 eV": 14, "3 eV": 28, "5 eV": 11}, "colour_CIELAB": {"L*": 74, "a*": 0, "b*": -7, "C*": 7}, "sunlight_absorbed_by_an_opaque_piece_percent": 52, "daylight_through_a_10_nm_film_percent": 23, "width_of_hyperbolic_range_eV": 0.37, "absorption_of_a_small_sphere_in_water_um2_per_um3": {"400 to 700 nm": 6.5, "700 to 1350 nm": 4.1}, "mean_interband_ε2_from_800_to_2500_nm": 9.3}, "ground_state": {"method": "r²SCAN", "program": "dft", "energy_above_hull_meV_per_atom": 20, "magnetic_order": "none"}, "notes_on_the_results": {"notes": ["The free electrons' plasma energy is 3.36 eV (2.4 along a, 2.5 along b and 4.7 along c). The plasmon is given for light polarised along c, where the crystal conducts best. That polarisation's ε₁ first rises through zero at 1.00 eV, but with an ε₂ of 5.6 that is too damped to count as a plasmon. The lowest zero that is sharp, or has little loss, is the plasmon at 17.96 eV.", "Up to 8 eV, the mean ε₂ of the transitions between bands has a local peak of 28 at 3.0 eV. For light polarised along c, the ε₂ of the transitions between bands is already over 1 at 0.3 eV, the lowest energy that is looked at, so no onset is given. A clear window, in which it stays under 1 just above the plasmon, is looked for only where the plasmon lies under 5 eV.", "At 633 nm, depending on the polarisation, it reflects 42% along a, 47% along b and 43% along c, a contrast of 5 points.", "Between 0.5 and 5 eV, a small sphere of it in water absorbs with its most prominent peak at 0.94 eV, where its cross-section for each volume is 6.6 μm² per μm³ and ε is −3.1 + 5.6i for the polarisation that absorbs most. By 5 eV that cross-section has risen further, to 51. The sphere's plasmon needs ε₁ near −3.5 and a small ε₂.", "From 0.52 eV to 0.89 eV the crystal is hyperbolic: ε₁ is negative for one polarisation and positive for another, and in both larger in size than ε₂. The loss matters least at 0.67 eV, where ε is 13 + 8.7i along a, 17 + 5.2i along b and −28 + 8.7i along c. Its lower end is set by the positive ε₁, and just beyond it ε is 5.3 + 6.3i along b. Its upper end is set by the negative ε₁, and just beyond it ε is −5.5 + 5.7i along c.", "The remaining notes are on the crystal's structure and ground state.", "The crystal lies 20 meV per atom above another structure of this formula, a measured one (COD 1540266) in space group P2_1/c."]}, "run_times": {"this_property": ["r²SCAN single point with independent-particle optics (6 atoms, 450 k-points, 225-point k-mesh for the optics, 97 bands, k·p interpolation between the k-points): 55 s on 4 vCPUs (AMD EPYC)."]}}